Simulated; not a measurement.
{"formula": "LuMnO3", "space_group": "P6_3cm", "property": "the thermal expansion, the Grüneisen parameter, and the volume and bulk modulus when warm", "method": {"name": "quasi-harmonic phonons, starting from the crystal as relaxed in r²SCAN+U (U = 1.7 eV on Mn)", "program": "The DFT code; the learned potential PET-OMat", "settings": {"functional": "PBEsol", "axes": false}, "run_in": "PBEsol", "by_quantity": ["bulk modulus: PBEsol, Reuss's bound at 300 K, on the crystal relaxed again in that", "Grüneisen parameter: PBEsol, quasi-harmonic to first order, at 300 K, on the crystal relaxed again in that", "heat capacity: PBEsol, quasi-harmonic to first order, at constant pressure, with the electrons' part, if any, at 300 K, on the crystal relaxed again in that", "linear thermal expansion: PBEsol, quasi-harmonic to first order, at 300 K, on the crystal relaxed again in that; a mean over directions", "mean linear thermal expansion: PBEsol, quasi-harmonic to first order, on the crystal relaxed again in that; a mean over directions"], "in_general": "Phonons at a few wavevectors are calculated with the crystal pulled and pushed, after relaxing it in the chosen functional. Grüneisen's relation gives the expansion, at the volume of 0 K. Further anharmonicity and magnetic disorder are left out. For 50 simple crystals at 300 K, PBEsol and r²SCAN were typically 5–10% off measurement, and one time in ten a quarter off (Adachi, 2009; Corruccini and Gniewek, 1961; others). The DFT code gives the forces and stresses. Our own scripts take the compliance and the phonons by finite differences, and sum over the modes. Learned potentials, on structures that they relaxed, usually guide the choice of wavevectors and swelling.", "caveats": ["Learned potentials only chose its wavevectors and screened its stability.", "This first-order formula was chosen here over the full quasi-harmonic one because it matched measured expansions better, and this crystal may have been among those compared."]}, "caution": "Some of these results are doubtful; see the notes after them.", "values": {"mean_linear_thermal_expansion_at_300_K_by_PBEsol_in_10⁻⁶/K": 7.8, "mean_linear_thermal_expansion_from_300_to_1000_K_by_PBEsol_in_10⁻⁶/K": 9.1, "mean_Grüneisen_parameter_at_300_K_by_PBEsol": 1.37, "thermal_pressure_coefficient_at_300_K_by_PBEsol_in_MPa/K": 3.85, "Reuss_bulk_modulus_at_300_K_by_PBEsol_in_GPa": "163.1 (and 169.4 at 0 K without vibrations)", "heat_capacity_at_constant_pressure_at_300_K_by_PBEsol_in_J/(K·mol_of_atoms)": 20.0, "volume_at_300_K_with_vibrations_by_PBEsol_in_Å³_per_atom": "11.75 (and 11.62 without them)", "mean_linear_thermal_expansion_at_300_K_in_the_full_quasi-harmonic_approximation_by_PBEsol_in_10⁻⁶/K": 8.0, "share_of_the_positive_part_of_the_expansion_at_300_K_that_modes_with_a_negative_Grüneisen_parameter_cancel_by_PBEsol_in_%": 0}, "structure": {"cell": {"a": 6.03, "c": 11.391}, "sites": [["Lu", "2a", 0, 0, 0], ["Lu", "4b", "1/3", "2/3", 0.0462], ["Mn", "6c", 0.3335, 0, 0.2762], ["O", "2a", 0, 0, 0.3022], ["O", "4b", "1/3", "2/3", 0.2541], ["O", "6c", 0.304, 0, 0.1117], ["O", "6c", 0.3624, 0, 0.4403]], "relaxed_in": "r²SCAN+U (U = 1.7 eV on Mn)", "starting_structure": "a measured one from the Crystallography Open Database"}, "notes_on_the_results": {"notes": ["Thermal expansion, quasi-harmonic to first order, in the DFT code with PBEsol, after relaxing the crystal again in that method, to 11.62 Å³ per atom. Its largest moment there is 2.99 μB, where r²SCAN+U gave 3.27. The phonons are frozen waves at one special wavevector, in a supercell of 60 atoms, with the crystal pulled and pushed by up to 0.8%. The wavevectors were chosen by the learned potential PET-OMat, which gives 7.5 × 10⁻⁶/K for the mean coefficient, on a structure that the potential relaxed and DFT didn't. In our tests on smaller cells such a set typically missed a denser one's mean coefficient by 1%, and one time in ten by 4%.", "At 300 K the mean linear coefficient is 7.8 × 10⁻⁶/K. The mean coefficient is 2.8 at 100 K, 6.1 at 200 K, 8.6 at 400 K, 9.0 at 500 K, 9.4 at 700 K, 9.6 at 1000 K and 9.7 at 1300 K, and averages 9.1 from 300 to 1000 K. The modes and the stiffness are kept as at 0 K, so a real crystal's coefficient usually rises further when hot.", "At 300 K the coefficient is the mean Grüneisen parameter, 1.37, times the heat capacity, 2.81 J/(K cm³), over three times the bulk modulus, 165.3 GPa by Reuss's bound, all at the volume that zero-point motion gives at 0 K. The first two multiply to the thermal pressure coefficient, by which the pressure rises at fixed volume: 3.85 MPa/K. The full quasi-harmonic approximation, which lets the crystal soften as it swells and here, as a simplification, takes each frequency as a straight line in the strain, gives 8.0 × 10⁻⁶/K, and in insulators tends to overshoot.", "The lowest third of the modes, at 139 cm⁻¹ on average and with 56% of their kinetic energy on Lu, have a Grüneisen parameter of 1.12, and add 2.6 × 10⁻⁶/K to the mean coefficient. For the middle third (337 cm⁻¹ on average, 79% on O, which may mix unlike modes) those are 1.75 and 3.3, and for the highest (519 cm⁻¹, 93% on O) 1.28 and 1.9. In our test, a finer set of wavevectors typically moved such a parameter by under 0.1, but by up to 0.4, and a frequency by up to 6%. No mode at these wavevectors has a negative Grüneisen parameter.", "Zero-point motion changes the static crystal's volume by +0.72%, and warming to 300 K by a further +0.38%, which makes 11.75 Å³ per atom. That takes the bulk modulus from the static crystal's 169.4 GPa to 163.1. The heat capacity at 300 K is 19.8 J/(K·mol of atoms) at constant volume, and 20.0 at constant pressure.", "The calculated modes' frequencies follow, in cm⁻¹ at the volume of 0 K, with each one's Grüneisen parameter under an even pressure in brackets. At L: 2 × 82 (0.38), 2 × 86 (0.81), 2 × 86 (0.45), 2 × 96 (0.59), 2 × 99 (0.27), 2 × 102 (1.19), 2 × 129 (1.62), 2 × 138 (1.42), 2 × 143 (1.40), 2 × 147 (1.23), 2 × 151 (1.34), 2 × 178 (1.26), 2 × 204 (1.65), 2 × 209 (1.57), 2 × 229 (1.72), 2 × 239 (1.40), 2 × 250 (1.30), 2 × 272 (1.23), 2 × 310 (2.67), 2 × 313 (2.11), 2 × 327 (2.28), 2 × 340 (2.12), 2 × 344 (1.76), 2 × 348 (2.10), 2 × 354 (1.68), 2 × 372 (1.94), 2 × 377 (1.53), 2 × 400 (1.48), 2 × 404 (1.24), 2 × 410 (1.33), 2 × 411 (1.67), 2 × 424 (1.35), 2 × 437 (1.50), 2 × 445 (1.40), 2 × 451 (1.53), 2 × 455 (1.21), 2 × 475 (1.11), 2 × 486 (1.12), 2 × 504 (1.09), 2 × 589 (1.19), 2 × 589 (1.21), 2 × 596 (1.22), 2 × 617 (1.14), 2 × 649 (1.08), 2 × 650 (1.09).", "In DFT the crystal is stable at the wavevectors that were calculated, near the volume that zero-point motion gives it, and hasn't been tested elsewhere. It is stable throughout the zone in the learned potential PET-OMat, on a structure that the potential relaxed and DFT didn't. Left out are defects, melting and other changes of phase, and any anharmonicity beyond the modes' shift with strain. The spins keep their order at 0 K, so what its loss does to the volume, which makes Invar and other magnets shrink, is left out too."], "on_the_method": {"caveats": ["The wavevectors were chosen by the learned potential PET-OMat, which gives 7.5 × 10⁻⁶/K for the mean coefficient, on a structure that the potential relaxed and DFT didn't. In our tests on smaller cells such a set typically missed a denser one's mean coefficient by 1%, and one time in ten by 4%.", "For the middle third (337 cm⁻¹ on average, 79% on O, which may mix unlike modes) those are 1.75 and 3.3, and for the highest (519 cm⁻¹, 93% on O) 1.28 and 1.9. In our test, a finer set of wavevectors typically moved such a parameter by under 0.1, but by up to 0.4, and a frequency by up to 6%.", "Its ground state is ferrimagnetic by opposed spins, unequal in size or number, on sites that are all alike in the starting structure."]}}, "run_times": {"this_calculation": ["PBEsol single point (30 atoms, 32 k-points, spin-polarised): 76 s on 4 vCPUs (AMD EPYC).", "PBEsol single point, 110 runs (spin-polarised): from 67 s (30 atoms, 180 k-points) to 38 min (60 atoms, 84 k-points) on 16 vCPUs, summing to 18 h.", "PBEsol relaxation (30 atoms, 75 k-points, spin-polarised, 7 steps): 2.8 min on 16 vCPUs (AMD EPYC).", "The learned potential PET-OMat, relaxation, and quasi-harmonic phonons in supercells (30-atom unit cell): 2.9 min on 4 vCPUs (AMD EPYC).", "Together these used 287 vCPU-hours."]}}